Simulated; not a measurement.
{"formula": "SrPaMoO6", "space_group": "P-31c", "property": "band gap", "method": {"name": "HSE06, without phonons or spin–orbit coupling", "program": "dft", "known_error": "In our one test on a magnet of a 4d or 5d metal HSE06's gap was about 2 eV wider than the measured one, and in 44 magnetic insulators of 3d metals it missed by 0.7 eV on average."}, "notes": ["Spin–orbit coupling, which is left out, may narrow this gap, as it does those of UO₃'s forms by 0.4 to 1.0 eV (Wei et al., 2025).", "Without it, HSE06's gaps for four of those are 0.3 to 1.3 eV wider than the measured ones.", "HSE06's band edges were sought on its k-mesh, at points where the ground state's bands lie at or near their edges, and where its own levels pointed to a narrower gap. So a place that symmetry doesn't fix is usually taken from those bands, and is only rough.", "An atomic sphere holds only a third to three quarters of a 4d or 5d ion's spin.", "Coordinates of k are in the reciprocal axes of the conventional cell.", "The remaining notes are on the crystal's structure and ground state.", "Few compounds of Pa have been made, so a missing competing phase is likelier than usual.", "r²SCAN can choose the wrong magnetic order, or give one to a crystal that really has none."], "caution": "Some of these results are doubtful; see the notes after them.", "values": {"band_gap_eV": 1.53, "gap_type": "direct", "valence_top_at": "near k = (0.33, 0.33, 0.45)", "conduction_bottom_at": "near k = (0.33, 0.33, 0.45)", "least_direct_gap_eV": 1.53, "band_gap_with_spin_orbit_eV": null, "sizes_of_the_largest_moments_within_atomic_spheres_μB": {"Mo": 0.52}}, "structure": {"cell": {"a": 5.614, "c": 10.202}, "sites": [["Sr", "2b", 0, 0, 0], ["Pa", "2c", "1/3", "2/3", 0.25], ["Mo", "2d", "2/3", "1/3", 0.25], ["O", "12i", 0.0262, 0.383, 0.6458]], "relaxed_in": "r²SCAN", "starting_structure": "a calculated one from the Alexandria database"}, "ground_state": {"method": "r²SCAN", "program": "dft", "energy_above_hull_meV_per_atom": 174, "band_gap_eV": 0.29, "band_gap_with_spin_orbit_eV": 0.29, "magnetic_order": "ferromagnetic", "kind_of_order_is_decided_in_this_method": false}, "notes_on_the_results": {"notes": ["Both edges belong to the majority spin.", "The valence bands are as high at a point near k = (0.34, 0.31, 0.03), to within 0.01 eV.", "HSE06 can hold up moments and open a false gap in a compound of a 4d or 5d metal that is really a metal, as many ruthenates and molybdates are.", "HSE06 with spin–orbit coupling isn't set up here for magnets. The change that the coupling makes in r²SCAN would leave a gap of 1.53 eV, but what it does to this partly filled shell there needn't hold in HSE06.", "The remaining notes are on the crystal's structure and ground state.", "The magnetic order is undecided, since the lowest states are too close to rank with confidence."]}, "run_times": {"this_property": ["HSE06 single point with band energies, 2 runs (18 atoms, 32 k-points, spin-polarised): 2.4 min (bands at 3 k-points) and 6.2 min (bands at 11 k-points) on 16 vCPUs (Intel Xeon)."]}}